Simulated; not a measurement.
{"formula": "C4H6N11NaO2", "space_group": "C2/c", "property": "refractive index and optical absorption", "method": {"name": "r²SCAN+rVV10 by independent particles, moved to HSE06's gap, without excitons, local fields, phonons or spin–orbit coupling", "program": "dft", "known_error": "In our tests on 54 crystals with direct gaps over 1.2 eV, it missed the refractive index measured below the gap by 3% on average, while Abbe numbers were about a quarter too high, and absorption near the edge was often only half the measured."}, "notes": ["Local fields would lower the index and the absorption most for light polarised perpendicular to its chains.", "Coordinates of k are in the reciprocal axes of the conventional cell.", "The remaining notes are on the crystal's structure and ground state.", "The gap in r²SCAN+rVV10 is typically 20 to 30% too narrow, by our tests."], "values": {"refractive_index_at_long_wavelengths": 1.73, "electronic_permittivity": 2.98, "refractive_index_at_589_nm": 1.77, "refractive_index_at_589_nm_by_polarisation": {"at 30° from c": 1.46, "along b": 1.82, "at 46° from a": 1.98}, "birefringence_at_long_wavelengths": 0.471, "birefringence_at_589_nm": 0.525, "abbe_number": 24, "onset_of_direct_absorption_at_1_per_μm_eV": 4.29, "onset_above_band_gap_eV": 0.14, "onset_of_direct_absorption_at_10_per_μm_eV": 4.36, "direct_absorption_at_589_nm_per_μm": 0, "efficiency_of_an_ideal_solar_cell_0.5_μm_thick_by_direct_absorption_percent": 0.0}, "structure": {"cell": {"a": 16.09, "b": 9.096, "c": 6.927, "beta": 106.01}, "sites": [["Na", "4e", 0, 0.0707, 0.25], ["C", "8f", 0.0578, 0.4394, 0.3556], ["C", "8f", 0.1983, 0.4683, 0.6122], ["O", "8f", 0.0748, 0.1132, 0.9842], ["N", "4e", 0, 0.3441, 0.25], ["N", "8f", 0.039, 0.419, 0.8219], ["N", "8f", 0.132, 0.3906, 0.4981], ["N", "8f", 0.1421, 0.2483, 0.5548], ["N", "8f", 0.2125, 0.2429, 0.6984], ["N", "8f", 0.2492, 0.3775, 0.739], ["H", "8f", 0.0666, 0.2147, 0.9364], ["H", "8f", 0.1354, 0.1073, 0.0611], ["H", "8f", 0.208, 0.4152, 0.1028]], "relaxed_in": "r²SCAN+rVV10", "starting_structure": "a measured one from the Crystallography Open Database"}, "ground_state": {"method": "r²SCAN+rVV10", "program": "dft", "energy_above_hull_meV_per_atom": 284, "magnetic_order": "none"}, "notes_on_the_results": {"notes": ["Every transition is moved up by 0.88 eV, which makes the least direct gap 4.16 eV, as in HSE06. That is also its band gap, to within 0.02 eV.", "The transition across r²SCAN+rVV10's least direct gap, at the zone-boundary point k = (1, 0, 0), is forbidden or nearly so: its Kane energy 2|p|²/m is under 0.01 eV. The first transition at that point whose mean Kane energy is 1 eV or more lies 0.15 eV higher.", "Some polarisation reaches 1 per μm at 4.28 eV, and at 5.61 eV all of them do, a spread of 1.33 eV. The first polarisation lies at 41° from a and the last at 32° from a, 73° apart.", "Up to 11 eV, the mean ε₂, smoothed, has peaks of 2.5 at 4.6 eV, 2.2 at 5.1 eV, 2.5 at 7.7 eV and 2.0 at 9.6 eV.", "The onsets share the error of HSE06's gap. In our tests on crystals other than halides to which it gave 4 to 6 eV, HSE06 missed 14 measured band gaps by 0.4 eV on average, nearly always too narrow, and 28 edges of absorption by as much, either way.", "The remaining notes are on the crystal's structure and ground state.", "Its volume ends 5% smaller than in the measured structure from which it began. The calculation leaves out thermal and zero-point expansion."]}, "run_times": {"this_property": ["HSE06 single point with band energies (48 atoms, 12 k-points, bands at 4 k-points): 40 s on 16 vCPUs (AMD EPYC).", "r²SCAN+rVV10 single point with independent-particle optics, 2 runs (48 atoms, 36 k-points): 35 s (1 k-point for the optics, 68 empty bands) and 5.1 min (118 empty bands) on 16 vCPUs (AMD EPYC).", "Together these used 1.7 vCPU-hours."]}}